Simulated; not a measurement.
{"formula": "GaAlSb2", "space_group": "R3m", "property": "vacancy", "of": {"defect": "Ga vacancy", "charge": 0}, "method": {"name": "r²SCAN+rVV10 supercell, relaxed in a fixed cell", "program": "dft", "known_error": "In 25 pure metals the vacancy's energy was 0.3 eV from the measured one on average and up to 1.1 eV off, and five vacancies other than O's in compounds with a gap were 0.2 to 1.1 eV too low; no alloy or metallic compound was checked, and of magnetic compounds only two oxides, whose O vacancies were 0.3 and 0.9 eV too high."}, "notes": ["It is in a supercell of 64 atoms that repeats every 12.3 Å.", "In the compound the chemical potential of Ga is at most its element's, and wherever it is lower, the vacancy costs less by as much.", "The search can miss a lower form, in which a neighbouring anion moves into the empty site. Our studies of charges, which also began from that form, put 8 of 47 such vacancies 0.3 to 1.2 eV lower when neutral.", "This functional tends to spread holes that may really be localised, with a distortion and a deep level, and no starting structure was made to localise a single one.", "Only the neutral defect was calculated, though in a crystal with a gap a charged one may cost less.", "The values leave out spin–orbit coupling.", "The remaining notes are on the crystal's structure and ground state.", "Without spin–orbit coupling, a narrow gap in r²SCAN+rVV10 of a compound of Sb, Te, Hg or Tl can be too wide as well as too narrow.", "With spin–orbit coupling a gap in r²SCAN+rVV10 is usually too narrow, so it needn't be nearer the real one than the gap without."], "caution": "Some of these results are doubtful; see the notes after them.", "values": {"formation_energy_with_its_atom_put_in_its_element_eV": 2.65, "the_same_with_no_atom_moved_eV": 3.02, "element_as": "α-Ga (space group Cmce)", "change_of_net_moment_muB": null}, "structure": {"cell": {"a": 4.338, "c": 21.234}, "sites": [["Ga", "3a", 0, 0, 0], ["Al", "3a", 0, 0, 0.4997], ["Sb", "3a", 0, 0, 0.1246], ["Sb", "3a", 0, 0, 0.6253]], "relaxed_in": "r²SCAN+rVV10", "starting_structure": "a calculated one from the Materials Project"}, "ground_state": {"method": "r²SCAN+rVV10", "program": "dft", "energy_above_hull_meV_per_atom": 3, "magnetic_order": "none"}, "notes_on_the_results": {"notes": ["The energy with no atom moved is rough, since it adds the gain by relaxing as found on the relaxation's coarser k-points.", "Relaxing moves the nearest atoms: 4 Sb by 0.27 Å inwards.", "It has no moment in this cell, where both spins share an odd number of electrons equally, though a lone vacancy would have at least one unpaired. The crystal's gap in r²SCAN+rVV10 is 0.70 eV, and the vacancy leaves 3.0 holes in the valence band or near it. Electrons or holes crowd the band of so small a cell, and an estimate of that, 0.07 eV, has been taken off the energy.", "The final run's finer k-points raised the vacancy's energy by 0.09 eV, which is included. A learned potential (PET-OMat) gave DFT its first guess, and found no other low minimum by pushing the atoms around this vacancy. Two further starting structures for DFT had a new bond between two of the vacancy's anions. Those gave no clearly lower form."]}, "run_times": {"this_property": ["The learned potential PET-OMat, relaxations of a supercell with a vacancy (63 atoms, 1 defect position): 36 s on 16 vCPUs (AMD EPYC).", "r²SCAN+rVV10 relaxation in a fixed cell, 4 runs (2×2×2 k-mesh): from 32 s (64 atoms, 4 steps) to 68 s (63 atoms, 6 steps) on 16 vCPUs (AMD EPYC), summing to 3.1 min.", "r²SCAN+rVV10 single point, 8 runs (63 atoms): from 20 s (2×2×2 k-mesh) to 1.7 min (2×2×2 k-mesh, spin-polarised) on 16 vCPUs, summing to 8.6 min.", "r²SCAN+rVV10 single point, 2 runs (4 atoms): 8 s (432 k-points) and 8 s (128 k-points) on 4 vCPUs (Intel Xeon).", "Together these used 3.3 vCPU-hours.", "Its runs, timed or not, include those on the perfect crystal, but not any shared ones behind its element's energy."]}}